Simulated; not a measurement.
{"series": "A free film of a compound in the phase polar orthorhombic (Pca2₁) with (100) faces, 6 layers of cations thick, in a 1×2 cell, at its crystal's own lattice, bare, doped with 1 × (2 La for the host's cation and 1 O vacancy) in the cell", "what_changes": "the compound", "about": "These values are gathered from the members' own records, and the series may have further members that aren't given here. A pair of members is compared in the methods that have both. The methods disagree on it if two put it in opposite orders, each by more than any stated margin, and it's otherwise too close to tell if one is within that margin. Signs are counted likewise. A percentage is null where the mean size is within the margin. Agreement between methods doesn't show that they're right.", "quantities": [{"quantity": "the segregation energy from the middle to the top layer, in eV for each atom of the first-named dopant", "methods_and_checks": ["Single points, in VASP unless another code is named, on r²SCAN+rVV10 structures that the learned potential PET-MAD searched, at 0 K with static nuclei. One-shot HSE06 is HSE06's energy and levels on r²SCAN+rVV10's orbitals, without self-consistency. Each member is in the lowest form that was found to keep its phase and its dopants' depth, and their sites in those needn't be alike. r²SCAN+rVV10's segregation energies, against 4 estimated from annealed surfaces (Y in ZrO2 and Al2O3, Ca in MgO and Mg in Al2O3): 143% off on average (our mark is 50%), and 3 are too large in size; 4 of 4 have the right sign. This missed our marks. Their trends across dopants, and the solution energies, are unchecked. A search with twice the effort, from another seed, found a lower form, by over 0.05 eV a cell, in 3 of 35 of the dopants' depths that keep their phase. The largest gain was 1.05 eV a cell, or 70% of their mean solution energy."], "members": [{"member": "HfO2", "note": "Its record lists doubts. With the dopants in the middle, the bonds of a face's layer change by 0.39 Å, though the film passes our mark, so the values that count from it include that rearrangement.", "r²SCAN+rVV10": -1.545, "r²SCAN": -1.469, "PBEsol": -1.385, "LDA": -1.526, "one-shot HSE06": -1.381}, {"member": "ZrO2", "note": "Its record lists doubts.", "r²SCAN+rVV10": -1.24, "r²SCAN": -1.219, "PBEsol": -1.093, "LDA": -1.156, "one-shot HSE06": -1.203}, {"member": "Hf0.5Zr0.5O2", "note": "Its record lists doubts.", "r²SCAN+rVV10": -1.349, "r²SCAN": -1.318, "PBEsol": -1.184, "LDA": -1.228, "one-shot HSE06": -1.288}], "agreement": {"margin": 0.03, "all methods": {"on_each_member's_sign": {"agree": 3, "disagree": 0}, "on_each_pair's_order": {"agree": 3, "disagree": 0}}, "r²SCAN against r²SCAN+rVV10": {"on_each_member's_sign": {"agree": 3, "disagree": 0}, "on_each_pair's_order": {"agree": 3, "disagree": 0}, "mean_difference": 0.0427, "mean_absolute_difference_as_percent_of_the_mean_size": 3.1, "mean_absolute_difference_in_changes_between_members_as_percent_of_their_mean_size": 18.0}, "PBEsol against r²SCAN+rVV10": {"on_each_member's_sign": {"agree": 3, "disagree": 0}, "on_each_pair's_order": {"agree": 3, "disagree": 0}, "mean_difference": 0.157, "mean_absolute_difference_as_percent_of_the_mean_size": 11.4, "mean_absolute_difference_in_changes_between_members_as_percent_of_their_mean_size": 5.9}, "LDA against r²SCAN+rVV10": {"on_each_member's_sign": {"agree": 3, "disagree": 0}, "on_each_pair's_order": {"agree": 3, "disagree": 0}, "mean_difference": 0.0747, "mean_absolute_difference_as_percent_of_the_mean_size": 5.4, "mean_absolute_difference_in_changes_between_members_as_percent_of_their_mean_size": 33.4}, "one-shot HSE06 against r²SCAN+rVV10": {"on_each_member's_sign": {"agree": 3, "disagree": 0}, "on_each_pair's_order": {"agree": 3, "disagree": 0}, "mean_difference": 0.0873, "mean_absolute_difference_as_percent_of_the_mean_size": 6.3, "mean_absolute_difference_in_changes_between_members_as_percent_of_their_mean_size": 41.6}}}, {"quantity": "the segregation energy from the middle to the second layer, in eV for each atom of the first-named dopant", "methods_and_checks": ["Single points, in VASP unless another code is named, on r²SCAN+rVV10 structures that the learned potential PET-MAD searched, at 0 K with static nuclei. One-shot HSE06 is HSE06's energy and levels on r²SCAN+rVV10's orbitals, without self-consistency. Each member is in the lowest form that was found to keep its phase and its dopants' depth, and their sites in those needn't be alike. r²SCAN+rVV10's segregation energies, against 4 estimated from annealed surfaces (Y in ZrO2 and Al2O3, Ca in MgO and Mg in Al2O3): 143% off on average (our mark is 50%), and 3 are too large in size; 4 of 4 have the right sign. This missed our marks. Their trends across dopants, and the solution energies, are unchecked. A search with twice the effort, from another seed, found a lower form, by over 0.05 eV a cell, in 3 of 35 of the dopants' depths that keep their phase. The largest gain was 1.05 eV a cell, or 70% of their mean solution energy."], "members": [{"member": "HfO2", "note": "Its record lists doubts. With the dopants in the middle, the bonds of a face's layer change by 0.39 Å, though the film passes our mark, so the values that count from it include that rearrangement.", "r²SCAN+rVV10": -0.804, "r²SCAN": -0.77, "PBEsol": -0.845, "LDA": -0.96, "one-shot HSE06": -0.818}, {"member": "ZrO2", "note": "Its record lists doubts.", "r²SCAN+rVV10": -0.682, "r²SCAN": -0.699, "PBEsol": -0.732, "LDA": -0.751, "one-shot HSE06": -0.823}, {"member": "Hf0.5Zr0.5O2", "note": "Its record lists doubts.", "r²SCAN+rVV10": -0.66, "r²SCAN": -0.678, "PBEsol": -0.705, "LDA": -0.708, "one-shot HSE06": -0.794}], "agreement": {"margin": 0.03, "all methods": {"on_each_member's_sign": {"agree": 3, "disagree": 0}, "on_each_pair's_order": {"agree": 0, "disagree": 0, "too_close_to_tell": 3}}, "r²SCAN against r²SCAN+rVV10": {"on_each_member's_sign": {"agree": 3, "disagree": 0}, "on_each_pair's_order": {"agree": 2, "disagree": 0, "too_close_to_tell": 1}, "mean_difference": -0.000333, "mean_absolute_difference_as_percent_of_the_mean_size": 3.2, "mean_absolute_difference_in_changes_between_members_as_percent_of_their_mean_size": 36.1}, "PBEsol against r²SCAN+rVV10": {"on_each_member's_sign": {"agree": 3, "disagree": 0}, "on_each_pair's_order": {"agree": 2, "disagree": 0, "too_close_to_tell": 1}, "mean_difference": -0.0453, "mean_absolute_difference_as_percent_of_the_mean_size": 6.3, "mean_absolute_difference_in_changes_between_members_as_percent_of_their_mean_size": 6.3}, "LDA against r²SCAN+rVV10": {"on_each_member's_sign": {"agree": 3, "disagree": 0}, "on_each_pair's_order": {"agree": 2, "disagree": 0, "too_close_to_tell": 1}, "mean_difference": -0.091, "mean_absolute_difference_as_percent_of_the_mean_size": 12.7, "mean_absolute_difference_in_changes_between_members_as_percent_of_their_mean_size": 75.0}, "one-shot HSE06 against r²SCAN+rVV10": {"on_each_member's_sign": {"agree": 3, "disagree": 0}, "on_each_pair's_order": {"agree": 0, "disagree": 0, "too_close_to_tell": 3}, "mean_difference": -0.0963, "mean_absolute_difference_as_percent_of_the_mean_size": 13.5, "mean_absolute_difference_in_changes_between_members_as_percent_of_their_mean_size": 88.2}}}, {"quantity": "the segregation energy from the second to the top layer, in eV for each atom of the first-named dopant", "methods_and_checks": ["Single points, in VASP unless another code is named, on r²SCAN+rVV10 structures that the learned potential PET-MAD searched, at 0 K with static nuclei. One-shot HSE06 is HSE06's energy and levels on r²SCAN+rVV10's orbitals, without self-consistency. Each member is in the lowest form that was found to keep its phase and its dopants' depth, and their sites in those needn't be alike. r²SCAN+rVV10's segregation energies, against 4 estimated from annealed surfaces (Y in ZrO2 and Al2O3, Ca in MgO and Mg in Al2O3): 143% off on average (our mark is 50%), and 3 are too large in size; 4 of 4 have the right sign. This missed our marks. Their trends across dopants, and the solution energies, are unchecked. A search with twice the effort, from another seed, found a lower form, by over 0.05 eV a cell, in 3 of 35 of the dopants' depths that keep their phase. The largest gain was 1.05 eV a cell, or 70% of their mean solution energy."], "members": [{"member": "HfO2", "note": "Its record lists doubts. With the dopants in the middle, the bonds of a face's layer change by 0.39 Å, though the film passes our mark, so the values that count from it include that rearrangement.", "r²SCAN+rVV10": -0.741, "r²SCAN": -0.699, "PBEsol": -0.54, "LDA": -0.566, "one-shot HSE06": -0.563}, {"member": "ZrO2", "note": "Its record lists doubts.", "r²SCAN+rVV10": -0.558, "r²SCAN": -0.519, "PBEsol": -0.361, "LDA": -0.405, "one-shot HSE06": -0.38}, {"member": "Hf0.5Zr0.5O2", "note": "Its record lists doubts.", "r²SCAN+rVV10": -0.689, "r²SCAN": -0.64, "PBEsol": -0.479, "LDA": -0.52, "one-shot HSE06": -0.494}], "agreement": {"margin": 0.03, "all methods": {"on_each_member's_sign": {"agree": 3, "disagree": 0}, "on_each_pair's_order": {"agree": 3, "disagree": 0}}, "r²SCAN against r²SCAN+rVV10": {"on_each_member's_sign": {"agree": 3, "disagree": 0}, "on_each_pair's_order": {"agree": 3, "disagree": 0}, "mean_difference": 0.0433, "mean_absolute_difference_as_percent_of_the_mean_size": 6.5, "mean_absolute_difference_in_changes_between_members_as_percent_of_their_mean_size": 5.5}, "PBEsol against r²SCAN+rVV10": {"on_each_member's_sign": {"agree": 3, "disagree": 0}, "on_each_pair's_order": {"agree": 3, "disagree": 0}, "mean_difference": 0.203, "mean_absolute_difference_as_percent_of_the_mean_size": 30.6, "mean_absolute_difference_in_changes_between_members_as_percent_of_their_mean_size": 7.1}, "LDA against r²SCAN+rVV10": {"on_each_member's_sign": {"agree": 3, "disagree": 0}, "on_each_pair's_order": {"agree": 3, "disagree": 0}, "mean_difference": 0.166, "mean_absolute_difference_as_percent_of_the_mean_size": 25.0, "mean_absolute_difference_in_changes_between_members_as_percent_of_their_mean_size": 12.0}, "one-shot HSE06 against r²SCAN+rVV10": {"on_each_member's_sign": {"agree": 3, "disagree": 0}, "on_each_pair's_order": {"agree": 3, "disagree": 0}, "mean_difference": 0.184, "mean_absolute_difference_as_percent_of_the_mean_size": 27.7, "mean_absolute_difference_in_changes_between_members_as_percent_of_their_mean_size": 9.3}}}, {"quantity": "the solution energy in the middle, against the dopants' and the host's own compounds, in eV for each atom of the first-named dopant", "methods_and_checks": ["Single points, in VASP unless another code is named, on r²SCAN+rVV10 structures that the learned potential PET-MAD searched, at 0 K with static nuclei. One-shot HSE06 is HSE06's energy and levels on r²SCAN+rVV10's orbitals, without self-consistency. Each member is in the lowest form that was found to keep its phase and its dopants' depth, and their sites in those needn't be alike. r²SCAN+rVV10's segregation energies, against 4 estimated from annealed surfaces (Y in ZrO2 and Al2O3, Ca in MgO and Mg in Al2O3): 143% off on average (our mark is 50%), and 3 are too large in size; 4 of 4 have the right sign. This missed our marks. Their trends across dopants, and the solution energies, are unchecked. A search with twice the effort, from another seed, found a lower form, by over 0.05 eV a cell, in 3 of 35 of the dopants' depths that keep their phase. The largest gain was 1.05 eV a cell, or 70% of their mean solution energy."], "members": [{"member": "HfO2", "note": "Its record lists doubts. With the dopants in the middle, the bonds of a face's layer change by 0.39 Å, though the film passes our mark, so the values that count from it include that rearrangement.", "r²SCAN+rVV10": 0.987, "r²SCAN": 0.94, "PBEsol": 0.855, "LDA": 0.876, "one-shot HSE06": 0.861}, {"member": "ZrO2", "note": "Its record lists doubts.", "r²SCAN+rVV10": 0.847, "r²SCAN": 0.851, "PBEsol": 0.674, "LDA": 0.617, "one-shot HSE06": 0.814}, {"member": "Hf0.5Zr0.5O2", "note": "Its record lists doubts.", "r²SCAN+rVV10": 0.875, "r²SCAN": 0.879, "PBEsol": 0.71, "LDA": 0.647, "one-shot HSE06": 0.852}], "agreement": {"margin": 0.03, "all methods": {"on_each_member's_sign": {"agree": 3, "disagree": 0}, "on_each_pair's_order": {"agree": 1, "disagree": 0, "too_close_to_tell": 2}}, "r²SCAN against r²SCAN+rVV10": {"on_each_member's_sign": {"agree": 3, "disagree": 0}, "on_each_pair's_order": {"agree": 2, "disagree": 0, "too_close_to_tell": 1}, "mean_difference": -0.013, "mean_absolute_difference_as_percent_of_the_mean_size": 2.0, "mean_absolute_difference_in_changes_between_members_as_percent_of_their_mean_size": 36.4}, "PBEsol against r²SCAN+rVV10": {"on_each_member's_sign": {"agree": 3, "disagree": 0}, "on_each_pair's_order": {"agree": 2, "disagree": 0, "too_close_to_tell": 1}, "mean_difference": -0.157, "mean_absolute_difference_as_percent_of_the_mean_size": 17.3, "mean_absolute_difference_in_changes_between_members_as_percent_of_their_mean_size": 29.3}, "LDA against r²SCAN+rVV10": {"on_each_member's_sign": {"agree": 3, "disagree": 0}, "on_each_pair's_order": {"agree": 2, "disagree": 0, "too_close_to_tell": 1}, "mean_difference": -0.19, "mean_absolute_difference_as_percent_of_the_mean_size": 21.0, "mean_absolute_difference_in_changes_between_members_as_percent_of_their_mean_size": 85.0}, "one-shot HSE06 against r²SCAN+rVV10": {"on_each_member's_sign": {"agree": 3, "disagree": 0}, "on_each_pair's_order": {"agree": 1, "disagree": 0, "too_close_to_tell": 2}, "mean_difference": -0.0607, "mean_absolute_difference_as_percent_of_the_mean_size": 6.7, "mean_absolute_difference_in_changes_between_members_as_percent_of_their_mean_size": 73.6}}}, {"quantity": "the solution energy in the top layer, against the dopants' and the host's own compounds, in eV for each atom of the first-named dopant", "methods_and_checks": ["Single points, in VASP unless another code is named, on r²SCAN+rVV10 structures that the learned potential PET-MAD searched, at 0 K with static nuclei. One-shot HSE06 is HSE06's energy and levels on r²SCAN+rVV10's orbitals, without self-consistency. Each member is in the lowest form that was found to keep its phase and its dopants' depth, and their sites in those needn't be alike. r²SCAN+rVV10's segregation energies, against 4 estimated from annealed surfaces (Y in ZrO2 and Al2O3, Ca in MgO and Mg in Al2O3): 143% off on average (our mark is 50%), and 3 are too large in size; 4 of 4 have the right sign. This missed our marks. Their trends across dopants, and the solution energies, are unchecked. A search with twice the effort, from another seed, found a lower form, by over 0.05 eV a cell, in 3 of 35 of the dopants' depths that keep their phase. The largest gain was 1.05 eV a cell, or 70% of their mean solution energy."], "members": [{"member": "HfO2", "note": "Its record lists doubts. With the dopants in the middle, the bonds of a face's layer change by 0.39 Å, though the film passes our mark, so the values that count from it include that rearrangement.", "r²SCAN+rVV10": -0.558, "r²SCAN": -0.529, "PBEsol": -0.53, "LDA": -0.65, "one-shot HSE06": -0.519}, {"member": "ZrO2", "note": "Its record lists doubts.", "r²SCAN+rVV10": -0.393, "r²SCAN": -0.368, "PBEsol": -0.42, "LDA": -0.54, "one-shot HSE06": -0.39}, {"member": "Hf0.5Zr0.5O2", "note": "Its record lists doubts.", "r²SCAN+rVV10": -0.474, "r²SCAN": -0.439, "PBEsol": -0.473, "LDA": -0.581, "one-shot HSE06": -0.436}], "agreement": {"margin": 0.03, "all methods": {"on_each_member's_sign": {"agree": 3, "disagree": 0}, "on_each_pair's_order": {"agree": 3, "disagree": 0}}, "r²SCAN against r²SCAN+rVV10": {"on_each_member's_sign": {"agree": 3, "disagree": 0}, "on_each_pair's_order": {"agree": 3, "disagree": 0}, "mean_difference": 0.0297, "mean_absolute_difference_as_percent_of_the_mean_size": 6.2, "mean_absolute_difference_in_changes_between_members_as_percent_of_their_mean_size": 6.1}, "PBEsol against r²SCAN+rVV10": {"on_each_member's_sign": {"agree": 3, "disagree": 0}, "on_each_pair's_order": {"agree": 3, "disagree": 0}, "mean_difference": 0.000667, "mean_absolute_difference_as_percent_of_the_mean_size": 3.9, "mean_absolute_difference_in_changes_between_members_as_percent_of_their_mean_size": 33.3}, "LDA against r²SCAN+rVV10": {"on_each_member's_sign": {"agree": 3, "disagree": 0}, "on_each_pair's_order": {"agree": 3, "disagree": 0}, "mean_difference": -0.115, "mean_absolute_difference_as_percent_of_the_mean_size": 24.3, "mean_absolute_difference_in_changes_between_members_as_percent_of_their_mean_size": 33.3}, "one-shot HSE06 against r²SCAN+rVV10": {"on_each_member's_sign": {"agree": 3, "disagree": 0}, "on_each_pair's_order": {"agree": 3, "disagree": 0}, "mean_difference": 0.0267, "mean_absolute_difference_as_percent_of_the_mean_size": 5.6, "mean_absolute_difference_in_changes_between_members_as_percent_of_their_mean_size": 21.8}}}, {"quantity": "the change in the top's vacuum level over the bottom's, with the dopants in the top layer, in eV", "methods_and_checks": ["Single points, in VASP unless another code is named, on r²SCAN+rVV10 structures that the learned potential PET-MAD searched, at 0 K with static nuclei. One-shot HSE06 is HSE06's energy and levels on r²SCAN+rVV10's orbitals, without self-consistency. Each member is in the lowest form that was found to keep its phase and its dopants' depth, and their sites in those needn't be alike. It hasn't been checked against measurements. A search with twice the effort, from another seed, found a lower form, by over 0.05 eV a cell, in 3 of 35 of the dopants' depths that keep their phase. The largest gain was 1.05 eV a cell, or 70% of their mean solution energy. A doped film often has several nearly tied forms, and which is lowest can change the vacuum's step by 1 eV, or as much as its whole size."], "members": [{"member": "HfO2", "note": "Its record lists doubts. With the dopants in the middle, the bonds of a face's layer change by 0.39 Å, though the film passes our mark, so the values that count from it include that rearrangement.", "r²SCAN+rVV10": -2.11, "r²SCAN": -2.12, "PBEsol": -2.02, "LDA": -2.03}, {"member": "ZrO2", "note": "Its record lists doubts.", "r²SCAN+rVV10": -1.78, "r²SCAN": -1.79, "PBEsol": -1.71, "LDA": -1.71}, {"member": "Hf0.5Zr0.5O2", "note": "Its record lists doubts.", "r²SCAN+rVV10": -1.91, "r²SCAN": -1.92, "PBEsol": -1.83, "LDA": -1.83}], "agreement": {"margin": 0.05, "all methods": {"on_each_member's_sign": {"agree": 3, "disagree": 0}, "on_each_pair's_order": {"agree": 3, "disagree": 0}}, "r²SCAN against r²SCAN+rVV10": {"on_each_member's_sign": {"agree": 3, "disagree": 0}, "on_each_pair's_order": {"agree": 3, "disagree": 0}, "mean_difference": -0.01, "mean_absolute_difference_as_percent_of_the_mean_size": 0.5, "mean_absolute_difference_in_changes_between_members_as_percent_of_their_mean_size": 0.0}, "PBEsol against r²SCAN+rVV10": {"on_each_member's_sign": {"agree": 3, "disagree": 0}, "on_each_pair's_order": {"agree": 3, "disagree": 0}, "mean_difference": 0.08, "mean_absolute_difference_as_percent_of_the_mean_size": 4.1, "mean_absolute_difference_in_changes_between_members_as_percent_of_their_mean_size": 6.1}, "LDA against r²SCAN+rVV10": {"on_each_member's_sign": {"agree": 3, "disagree": 0}, "on_each_pair's_order": {"agree": 3, "disagree": 0}, "mean_difference": 0.0767, "mean_absolute_difference_as_percent_of_the_mean_size": 4.0, "mean_absolute_difference_in_changes_between_members_as_percent_of_their_mean_size": 3.0}}}]}